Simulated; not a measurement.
{"series": "Zr(cyclo[CCHCHCHCH])(CH3)2(Cp)* (Cp is cyclopentadienyl, C5H5), on the clean faces of conductors", "what_changes": "the face", "about": "These values are gathered from the members' own records, and the series may have further members that aren't given here. A pair of members is compared in the methods that have both. The methods disagree on it if two put it in opposite orders, each by more than any stated margin, and it's otherwise too close to tell if one is within that margin. Signs are counted likewise. A percentage is null where the mean size is within the margin. Agreement between methods doesn't show that they're right.", "quantities": [{"quantity": "the energy of Zr(solid) + 12 CH4(g) → Zr(cyclo[CCHCHCHCH])(CH3)2(Cp)* + 16.5 H2(g), in eV", "methods_and_checks": ["Plane-wave PAW DFT. rev-vdW-DF2 made the structures and vibrations, from starts that learned potentials proposed, and r²SCAN+rVV10, optB88-vdW and RPBE are single points on those structures. optB88-vdW is close kin to rev-vdW-DF2, so their agreement shows little, and RPBE has no dispersion, so it binds large fragments too weakly. A star marks what is adsorbed. Each fragment is alone in its cell on a clean face, where a film that grows is crowded and rough. Energies are electronic, with no zero-point energy unless they say so. Against 9 binding energies of H, O and small molecules on Ru, Rh and Ir, derived from measurements, the mean absolute error was 0.33 eV (29% of the mean size) in rev-vdW-DF2, 0.49 (43%) in r²SCAN+rVV10, 0.33 (29%) in optB88-vdW and 0.29 (25%) in RPBE. In rev-vdW-DF2, all of them were too strong. RPBE's error is mostly that of NH₃ and two alkanes, which it binds too weakly or not at all. In rev-vdW-DF2, 7 differences between them of over 0.2 eV (0.61 on average) were 25% off, and 100% had the right sign. So rev-vdW-DF2 missed our pass mark (0.2 eV and 25%, with differences under 50% off and 85% right in sign). Trends between faces are barely tested. No measured case had a halogen, a precursor or a large ligand, or was on Mo or a compound. In all 26 whole reactions that were checked against tabulated enthalpies (of metal halides, carbonyls and RuO₄), all four methods put the way from the gaseous precursor to the film too far uphill, by a mean 1.6 to 1.9 eV a molecule (47% to 57% of the mean size). Their spread doesn't show this error, and how it's shared among the steps is unknown."], "members": [{"member": "D0₂₃-ZrAl₃(110)", "rev-vdW-DF2": 10.04, "r²SCAN+rVV10": 11.26, "optB88-vdW": 9.75, "RPBE": 12.92}, {"member": "ZrSi₂(021)", "rev-vdW-DF2": 9.47, "r²SCAN+rVV10": 10.55, "optB88-vdW": 9.29, "RPBE": 12.96}], "agreement": {"margin": 0.05, "all methods but RPBE": {"on_each_member's_sign": {"agree": 2, "disagree": 0}, "on_each_pair's_order": {"agree": 1, "disagree": 0}}, "all methods": {"on_each_member's_sign": {"agree": 2, "disagree": 0}, "on_each_pair's_order": {"agree": 0, "disagree": 0, "too_close_to_tell": 1}}, "r²SCAN+rVV10 against rev-vdW-DF2": {"on_each_member's_sign": {"agree": 2, "disagree": 0}, "on_each_pair's_order": {"agree": 1, "disagree": 0}, "mean_difference": 1.15, "mean_absolute_difference_as_percent_of_the_mean_size": 11.8, "mean_absolute_difference_in_changes_between_members_as_percent_of_their_mean_size": 24.6}, "optB88-vdW against rev-vdW-DF2": {"on_each_member's_sign": {"agree": 2, "disagree": 0}, "on_each_pair's_order": {"agree": 1, "disagree": 0}, "mean_difference": -0.235, "mean_absolute_difference_as_percent_of_the_mean_size": 2.4, "mean_absolute_difference_in_changes_between_members_as_percent_of_their_mean_size": 19.3}, "RPBE against rev-vdW-DF2": {"on_each_member's_sign": {"agree": 2, "disagree": 0}, "on_each_pair's_order": {"agree": 0, "disagree": 0, "too_close_to_tell": 1}, "mean_difference": 3.19, "mean_absolute_difference_as_percent_of_the_mean_size": 32.6, "mean_absolute_difference_in_changes_between_members_as_percent_of_their_mean_size": 107.0}}}]}